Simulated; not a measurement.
{"material": "amorphous SiO₂/largely crystalline HfO₂ with an oxide layer of 50% P and 50% W", "family": "dipole layers between amorphous silica and largely crystalline hafnia", "design": {"dopant": "W", "codopant": "P", "share": 50}, "added_cations_1e14_per_cm2": {"P": 3.63, "W": 3.63}, "method": "Learned potentials made this structure. NEP89 quenched the two films, and PET-MAD relaxed them, and then, with every mass set to 25 u, melted the middle of the stack at 5000 K, held it at 3200 K for 4.5 ps, cooled it to 1400 K in 9 ps and then to 100 K, and relaxed it. r²SCAN at 500 eV (PAW, Γ point, dipole correction) then relaxed it for up to 12 steps, towards 0.12 eV/Å. Atoms tagged 0 stayed where the potentials put them, and those tagged 2 moved as one body. The undoped stacks' and crystalline oxides' values were calculated beforehand in the DFT code, with the same PAW files. A threshold shift is the vacuum step of a blank, which is the same stack with a layer of HfO₂, less this stack's. In trials with P alone, no chain of bonds joined the silica to the hafnia in 3 of 16 cells. The shift of such a cell is that of two separate faces with the oxide between them, and not of a bonded gate stack.", "check_against_measurements": "This method missed its check: for six elements, differences between mean shifts were 0.32 V off, where 0.25 was allowed and predicting no change gives 0.44. That supports a large change's direction, and not its size. The other quantities are unchecked. No measured shift was compared for P. No measured shift was compared for W.", "limits": "There is no silicon channel, gate metal or fixed charge, and the layer was put at the interface by hand. The potentials have no explicit long-range electrostatics. PET-MAD's energies favour large dipoles more than r²SCAN's do, so it probably exaggerates differences between layers. The slab's free faces can set its gap. The melt's height is fixed by an assumed volume for each oxide, which the added thickness mostly repeats.", "note": "This is one small glass. Its step scatters from glass to glass by 0.6 to 1.2 V, depending on the layer, so only the mean of many is a prediction. A state's shares are as the DFT code divides it among the atoms, and another division would give other shares.", "zero_of_the_shifts": "The blank only adds HfO₂ to HfO₂, which should shift nothing, yet its vacuum step lies 0.26 ± 0.05 V from that of the stack with no layer, for an unknown cause. So the zero of these shifts is unsure by about that much, and those from the blank were mostly more negative than the measured ones.", "threshold_shift_of_all_cells_V": {"mean": -0.335, "standard_error": 0.097, "cells": 124, "mean_from_the_stack_with_no_layer": -0.058}, "r2SCAN": {"vacuum_step_hafnia_less_silica_eV": -1.482, "slab_gap_eV": 2.942, "highest_filled_state_shares": {"O": 0.95, "Si": 0.0, "Hf": 0.05, "W": 0.0, "P": 0.0}, "lowest_empty_state_shares": {"O": 0.4, "Si": 0.01, "Hf": 0.01, "W": 0.57, "P": 0.01}, "threshold_shift_V": 0.02, "largest_force_left_eV_per_angstrom": 0.074, "dopants": {"P": {"effective_coordination_number": 3.87, "oxygen_bond_angstrom": 1.537, "share_of_its_oxygens_on_Si": 0.06, "share_of_its_oxygens_on_Hf": 0.5}, "W": {"effective_coordination_number": 4.79, "oxygen_bond_angstrom": 1.853, "share_of_its_oxygens_on_Si": 0.2, "share_of_its_oxygens_on_Hf": 0.45}}, "Si_O_Si_bridges": 45, "oxygens_on_one_Si": 6, "O_O_bonds": 0}, "structure_from_the_learned_potentials": {"cell_angstrom": [10.5, 10.5, 31.0], "elements": "O Si O O O O O O O O O O O Si Si Si O O Si Si O O O O Si Si O Si Si O Si O Si O O O O Si O Si Si O O O Si O O O O O Si O O O O O O O Si O Si O Si O O Si Si Si Si O O O Hf O O Hf Hf O O O O O O O O O O O O Hf O O O Hf O Hf O O O O O O Hf O Hf O O Hf Hf Hf O O Hf O O O Hf Hf O O O O Hf O Hf Hf O Hf O Hf O Hf O O Hf Hf O O O Hf O O O Hf W W O O W O O O O O W O P O O O O O O O O O O P P O O O P O", "tags": "011001110001000011001101111100011001001110000010100101100001111000110011111211222221112122211112112122211122112122221122112121221122211222111212111111111111111111111111111111", "positions_angstrom": [[9.02, 7.674, 6.379], [8.775, 6.949, 12.141], [3.418, 7.755, 11.204], [6.569, 7.898, 8.989], [5.704, 0.952, 8.03], [4.479, 9.337, 13.084], [7.492, 6.05, 12.489], [2.376, 1.736, 10.112], [7.184, 9.766, 6.441], [5.627, 4.313, 5.813], [6.888, 3.154, 7.698], [1.611, 4.289, 11.397], [9.786, 10.264, 6.338], [10.114, 6.482, 6.717], [3.222, 9.884, 6.659], [6.782, 3.162, 6.069], [3.011, 6.886, 16.522], [10.32, 5.119, 16.63], [4.653, 4.762, 7.078], [9.652, 3.538, 6.353], [5.599, 5.988, 10.619], [1.856, 9.439, 10.071], [3.261, 10.345, 8.211], [5.599, 2.584, 10.138], [5.982, 5.645, 12.151], [2.171, 7.816, 10.13], [0.678, 2.713, 14.795], [2.269, 6.659, 15.13], [9.175, 4.836, 8.975], [6.327, 1.685, 5.579], [5.993, 0.391, 6.507], [7.537, 9.637, 10.95], [5.388, 0.098, 13.591], [0.166, 2.249, 6.212], [3.303, 5.57, 6.654], [10.039, 5.98, 12.496], [5.41, 5.811, 8.044], [2.508, 6.942, 7.071], [5.466, 1.348, 12.548], [5.163, 2.71, 11.726], [7.905, 8.598, 9.732], [2.224, 7.022, 8.664], [3.272, 8.268, 6.579], [9.987, 6.098, 8.309], [8.67, 9.215, 6.869], [1.891, 0.118, 6.038], [8.726, 7.439, 10.565], [4.352, 3.371, 7.915], [6.927, 10.08, 13.593], [10.084, 5.055, 5.907], [0.534, 0.724, 6.741], [9.894, 4.562, 10.367], [1.067, 7.062, 6.36], [4.736, 0.59, 15.06], [5.837, 4.044, 12.361], [8.748, 9.251, 8.491], [8.274, 3.358, 5.498], [9.363, 3.619, 7.937], [5.638, 2.512, 8.504], [3.584, 2.912, 11.983], [8.104, 9.766, 12.508], [5.034, 6.643, 13.005], [0.452, 5.422, 11.258], [4.597, 10.316, 5.939], [0.81, 0.624, 8.371], [6.348, 6.304, 9.244], [2.114, 2.737, 11.4], [3.941, 7.823, 12.75], [2.168, 0.381, 9.26], [7.698, 5.417, 9.239], [8.763, 8.34, 12.967], [1.061, 6.84, 10.79], [0.647, 7.31, 20.024], [7.155, 8.598, 21.862], [7.604, 0.534, 21.125], [2.072, 0.659, 25.07], [0.164, 0.42, 18.8], [0.706, 6.105, 21.73], [3.821, 7.057, 25.502], [3.821, 9.864, 25.442], [7.32, 9.866, 25.45], [7.323, 1.808, 25.5], [3.822, 4.615, 25.447], [7.214, 3.051, 21.956], [8.492, 4.016, 20.114], [3.795, 3.954, 21.852], [9.062, 4.662, 23.494], [0.066, 7.312, 17.966], [9.07, 7.383, 23.686], [9.071, 0.661, 25.072], [5.57, 9.91, 23.488], [9.134, 0.512, 17.235], [9.555, 2.063, 19.176], [5.656, 10.102, 21.327], [0.449, 8.713, 21.845], [2.072, 5.909, 25.074], [9.325, 8.762, 16.059], [2.973, 4.382, 17.274], [9.06, 9.91, 23.488], [5.713, 5.702, 17.098], [7.319, 4.617, 25.456], [5.57, 4.661, 23.493], [5.573, 0.66, 25.074], [3.902, 0.994, 21.25], [5.713, 4.286, 21.298], [3.98, 8.928, 21.809], [3.821, 1.805, 25.5], [0.322, 3.246, 23.974], [9.643, 3.918, 18.357], [1.954, 4.577, 21.141], [2.069, 4.657, 23.492], [2.57, 5.961, 19.747], [3.823, 8.495, 23.971], [2.072, 2.131, 23.682], [5.572, 7.382, 23.689], [2.069, 9.906, 23.487], [3.904, 6.14, 18.188], [9.309, 5.282, 21.475], [0.319, 9.865, 25.44], [0.322, 7.057, 25.5], [2.584, 3.099, 19.702], [9.835, 9.261, 19.446], [0.322, 8.494, 23.97], [10.307, 0.649, 21.146], [7.322, 3.251, 23.977], [9.083, 9.474, 21.295], [7.323, 7.059, 25.502], [3.822, 3.246, 23.974], [0.114, 3.47, 21.792], [8.908, 2.171, 21.104], [0.323, 1.806, 25.499], [9.07, 5.912, 25.077], [5.574, 2.133, 23.688], [7.655, 6.549, 18.483], [6.969, 7.051, 20.306], [5.572, 5.91, 25.078], [9.072, 2.134, 23.686], [0.32, 4.616, 25.445], [5.211, 2.764, 19.829], [2.249, 9.904, 21.276], [0.138, 5.143, 19.561], [2.071, 7.38, 23.684], [2.067, 0.645, 19.548], [7.321, 8.5, 23.974], [10.168, 1.743, 13.557], [3.745, 1.765, 19.466], [4.024, 1.455, 17.539], [10.058, 0.319, 14.881], [9.887, 6.901, 16.426], [0.791, 2.869, 17.42], [7.233, 5.712, 21.742], [5.391, 5.767, 19.909], [9.049, 7.201, 20.668], [1.021, 1.909, 12.279], [1.849, 3.588, 16.114], [4.531, 8.031, 18.452], [4.538, 1.809, 16.067], [7.837, 4.304, 17.44], [9.242, 0.411, 12.514], [0.682, 7.169, 15.187], [4.735, 10.375, 19.359], [8.028, 6.405, 16.115], [6.468, 8.952, 19.61], [5.98, 9.722, 17.163], [2.026, 5.038, 14.913], [0.818, 10.074, 16.971], [5.624, 2.776, 16.046], [5.424, 9.277, 18.43], [7.208, 5.686, 17.276], [2.072, 8.603, 19.863], [2.782, 7.441, 13.823], [8.954, 2.91, 13.399], [9.942, 10.17, 16.275], [3.113, 2.36, 15.518]]}, "structure_after_r2SCAN": {"cell_angstrom": [10.5, 10.5, 31.0], "elements": "O Si O O O O O O O O O O O Si Si Si O O Si Si O O O O Si Si O Si Si O Si O Si O O O O Si O Si Si O O O Si O O O O O Si O O O O O O O Si O Si O Si O O Si Si Si Si O O O Hf O O Hf Hf O O O O O O O O O O O O Hf O O O Hf O Hf O O O O O O Hf O Hf O O Hf Hf Hf O O Hf O O O Hf Hf O O O O Hf O Hf Hf O Hf O Hf O Hf O O Hf Hf O O O Hf O O O Hf W W O O W O O O O O W O P O O O O O O O O O O P P O O O P O", "tags": "011001110001000011001101111100011001001110000010100101100001111000110011111211222221112122211112112122211122112122221122112121221122211222111212111111111111111111111111111111", "positions_angstrom": [[9.02, 7.674, 6.379], [8.825, 6.943, 12.093], [3.519, 7.751, 11.064], [6.569, 7.898, 8.989], [5.704, 0.952, 8.03], [4.616, 9.337, 12.882], [7.532, 6.065, 12.457], [2.458, 1.77, 10.024], [7.184, 9.766, 6.441], [5.627, 4.313, 5.813], [6.888, 3.154, 7.698], [1.709, 4.338, 11.285], [9.786, 10.264, 6.338], [10.114, 6.482, 6.717], [3.222, 9.884, 6.659], [6.782, 3.162, 6.069], [3.084, 6.878, 16.266], [10.48, 5.079, 16.318], [4.653, 4.762, 7.078], [9.652, 3.538, 6.353], [5.613, 5.96, 10.614], [1.864, 9.456, 10.086], [3.261, 10.345, 8.211], [5.62, 2.633, 10.12], [6.023, 5.638, 12.141], [2.197, 7.834, 10.104], [0.705, 2.716, 14.563], [2.335, 6.671, 14.88], [9.175, 4.836, 8.975], [6.327, 1.685, 5.579], [5.993, 0.391, 6.507], [7.511, 9.596, 10.916], [5.506, 0.078, 13.437], [0.166, 2.249, 6.212], [3.303, 5.57, 6.654], [10.076, 5.958, 12.458], [5.41, 5.811, 8.044], [2.508, 6.942, 7.071], [5.576, 1.342, 12.429], [5.195, 2.726, 11.702], [7.91, 8.576, 9.71], [2.224, 7.022, 8.664], [3.272, 8.268, 6.579], [9.987, 6.098, 8.309], [8.67, 9.215, 6.869], [1.891, 0.118, 6.038], [8.754, 7.421, 10.518], [4.352, 3.371, 7.915], [7.044, 10.095, 13.525], [10.084, 5.055, 5.907], [0.534, 0.724, 6.741], [9.937, 4.564, 10.345], [1.067, 7.062, 6.36], [4.804, 0.544, 14.866], [5.853, 4.047, 12.37], [8.748, 9.251, 8.491], [8.274, 3.358, 5.498], [9.363, 3.619, 7.937], [5.638, 2.512, 8.504], [3.608, 2.865, 11.98], [8.181, 9.76, 12.414], [5.072, 6.649, 12.972], [0.506, 5.438, 11.215], [4.597, 10.316, 5.939], [0.81, 0.624, 8.371], [6.348, 6.304, 9.244], [2.167, 2.771, 11.301], [4.033, 7.844, 12.604], [2.168, 0.381, 9.26], [7.698, 5.417, 9.239], [8.859, 8.351, 12.891], [1.09, 6.885, 10.804], [0.92, 7.2, 19.656], [7.423, 8.487, 21.461], [7.856, 0.434, 20.762], [2.349, 0.541, 24.678], [0.404, 0.382, 18.466], [0.95, 6.008, 21.376], [4.098, 6.94, 25.11], [4.098, 9.747, 25.05], [7.596, 9.749, 25.058], [7.6, 1.69, 25.109], [4.098, 4.497, 25.056], [7.467, 2.966, 21.576], [8.68, 3.962, 19.747], [4.075, 3.88, 21.468], [9.338, 4.544, 23.102], [0.264, 7.256, 17.641], [9.347, 7.265, 23.294], [9.347, 0.543, 24.68], [5.847, 9.792, 23.097], [9.209, 0.427, 17.068], [9.814, 2.025, 18.86], [5.938, 9.991, 20.937], [0.726, 8.609, 21.451], [2.348, 5.792, 24.683], [9.362, 8.71, 15.835], [3.128, 4.368, 16.94], [9.337, 9.792, 23.096], [5.89, 5.63, 16.736], [7.596, 4.5, 25.064], [5.847, 4.544, 23.101], [5.849, 0.542, 24.682], [4.167, 0.888, 20.9], [5.985, 4.22, 20.909], [4.268, 8.805, 21.416], [4.098, 1.688, 25.108], [0.599, 3.128, 23.582], [9.809, 3.865, 18.013], [2.205, 4.479, 20.796], [2.346, 4.539, 23.1], [2.808, 5.865, 19.402], [4.1, 8.377, 23.579], [2.349, 2.013, 23.291], [5.848, 7.265, 23.297], [2.346, 9.788, 23.095], [4.11, 6.105, 17.836], [9.556, 5.203, 21.104], [0.596, 9.747, 25.048], [0.599, 6.94, 25.108], [2.81, 3.003, 19.377], [10.115, 9.199, 19.087], [0.599, 8.377, 23.578], [10.547, 0.563, 20.789], [7.598, 3.133, 23.585], [9.35, 9.376, 20.915], [7.6, 6.941, 25.111], [4.099, 3.128, 23.582], [0.371, 3.37, 21.408], [9.154, 2.079, 20.75], [0.6, 1.688, 25.107], [9.347, 5.794, 24.686], [5.85, 2.015, 23.296], [7.944, 6.435, 18.032], [7.247, 6.958, 19.888], [5.849, 5.793, 24.686], [9.348, 2.017, 23.294], [0.597, 4.498, 25.053], [5.457, 2.688, 19.462], [2.537, 9.767, 20.883], [0.36, 5.048, 19.21], [2.348, 7.262, 23.293], [2.325, 0.538, 19.19], [7.598, 8.382, 23.582], [10.152, 1.769, 13.355], [3.988, 1.687, 19.143], [4.185, 1.475, 17.216], [9.94, 0.344, 14.667], [9.973, 6.859, 16.146], [0.969, 2.832, 17.131], [7.49, 5.652, 21.361], [5.65, 5.705, 19.519], [9.307, 7.108, 20.257], [0.991, 1.957, 12.07], [1.965, 3.597, 15.812], [4.781, 7.988, 18.03], [4.63, 1.837, 15.745], [7.986, 4.171, 17.045], [9.29, 0.424, 12.279], [0.744, 7.173, 14.914], [5.014, 10.318, 18.969], [8.163, 6.262, 15.663], [6.721, 8.853, 19.214], [6.268, 9.666, 16.778], [2.14, 5.058, 14.607], [0.904, 10.06, 16.583], [5.702, 2.811, 15.636], [5.689, 9.219, 18.032], [7.39, 5.56, 16.857], [2.362, 8.483, 19.472], [2.816, 7.541, 13.625], [8.931, 2.922, 13.205], [9.961, 10.133, 16.032], [3.203, 2.353, 15.188]]}, "run_times": ["melt and quench of 2 cells with the learned potential PET-MAD, 64 runs (174 atoms): 2,220 to 6,675 s each on 4 vCPUs (AMD EPYC, Intel Xeon).", "r²SCAN relaxation, 128 runs (174 atoms): 137 to 687 s each on 16 vCPUs (AMD EPYC, Intel Xeon).", "HSE06 single point, 4 runs (174 atoms): 412 to 804 s each on 16 vCPUs (AMD EPYC, Intel Xeon)."]}